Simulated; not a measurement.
{"title": "Selective deposition: binding and first reactions of Hf(MeCp)₂Me₂ [dimethylbis(methylcyclopentadienyl)hafnium] on bare Pt(111)", "notation": "A star marks what is bound to the surface. MeCp is methylcyclopentadienyl and Me is methyl.", "series": [{"series": "Selective deposition: Hf(MeCp)₂Me₂ [dimethylbis(methylcyclopentadienyl)hafnium] on each surface", "what_changes": "the surface"}, {"series": "Selective deposition: each precursor on bare Pt(111)", "what_changes": "the precursor"}], "method": {"slab": "The slab was cut from the bulk crystal, with 4 atomic layers. The lowest 2 are held at the bulk's places. For this record DFT relaxed all but the 32 held atoms of the slab's 64 (Pt₆₄), in a periodic cell of 11.10 by 11.10 Å at 120° (1.07 nm²) that is 30 Å high.", "dft": "Plane-wave PAW DFT, with a cutoff of 570 eV (around which the plane waves fade out), a 3×3 mesh of k-points centred on Γ, Gaussian smearing of 0.2 eV and a dipole correction. Each gas is one molecule in a box, at the same cutoff. Structures were converged on r²SCAN+rVV10's own forces, to 0.03 eV/Å unless a doubt says otherwise, by our optimiser, in which a learned potential only chooses the next point. Each energy is then a single point with a search for lower electronic states, magnetic ones included. The values in optB88-vdW, rev-vdW-DF2 and RPBE are such single points on r²SCAN+rVV10's structures, and not those methods' own minima or saddles. RPBE has no dispersion term, so can put a state that dispersion binds, as it does a large adsorbed molecule, far too high.", "search_for_poses": "Poses of the whole molecule were proposed by the learned potential PET-MAD-S 1.6.0 and another learned potential, from 240 starts and by brief heating. DFT relaxed 7 of the lowest. The bound state is the lowest that stayed whole, of those and of the reactions' own starts, and a lower one may exist.", "search_for_reactions": "The sorts of reaction were chosen by rule, from the molecule's groups and the face's sites. Each was searched with the potential PET-MAD (PET-MAD-S 1.6, learned from r²SCAN without spin), with D3(BJ) added, from many docked starts at a few sites of each kind and from the lowest poses, by climbing from half-made bonds and by driving them. DFT followed the likeliest paths of the likeliest sorts, going by their tops and by how firmly their products are held. A product is its own path's, and a lower one may lie at another site. A saddle has a negative curvature in DFT, and was followed down on both sides. No barrier was searched for between the gas, the bound state and a path's own start. A lower path, or another reaction altogether, may exist.", "warnings": "The optimiser's points go through the program's interface for dynamics, which can warn of a trajectory's energy whenever the search jumps to an unrelated structure. A real change of electronic state at a given structure shows against its single point, and is then listed as a doubt.", "states": "All of these are r²SCAN+rVV10's, unless a key names another method. An atom's number is its place in the cell, and a bonded neighbour is any atom within about 1.3 times the sum of the covalent radii, which at a saddle can be a mere contact. Energies count from the surface before the step, with any arriving gas far away. An imaginary wavenumber is from DFT's curvature along a direction that the optimiser's model gave, so its size is a lower limit. Atoms' moments are Hirshfeld's. Where a molecule has no bound empty level, its LUMO is a state of its box. A d band's centre is taken from 10 eV below the Fermi level to 5 eV above. The dipole is the whole cell's, and is positive where its positive end is on top. Lists of vibrations hold the other atoms still, and so can give a smaller imaginary one. Positions are those of the molecule and the atoms that hold it, with the vacuum along +z."}, "known_errors": ["This method's transition states missed our check against measurements: r²SCAN+rVV10 put 18 of 19, mostly of small molecules on silicon and metals, lower against the gas than experiments do, and was off by 0.38 eV on average (76% of their mean size, or 3.7 decades in a rate at 250 °C), and rev-vdW-DF2 by 0.30 eV (59%). A second check judged r²SCAN+rVV10's mean errors by pass marks that we fixed beforehand. Its measurements are mostly of small molecules, and its desorptions mostly of weakly bound ones, near 200 K. The 55 free-energy barriers to desorption from metals were 22% off, mostly too high, which passes, but is no better than guessing one value for all (rev-vdW-DF2 was 30% off, mostly too low, and misses). Without Au and Ag r²SCAN+rVV10's error is 32%, which would miss. The 31 on bare oxides and graphite were 18% off, which passes (rev-vdW-DF2 was 29% off, and misses). The 20 prefactors of desorption were 1.5 decades off, mostly too high, which only just passes, but is no better than guessing one value for all. The 16 free-energy barriers to a first reaction on metals were 26% off, mostly too low, which misses (rev-vdW-DF2 was 26% off, mostly too low, and misses). The 14 free-energy barriers to a layer's decomposition on metals were 51% off, mostly too high, which misses, and is no better than guessing one value for all (rev-vdW-DF2 was 50% off, and misses). The worst was four times too high, in a perfect layer that left its fragments no free site, and 3 more layers gave no value. The 10 chances that a precursor reacts at a collision were 4.2 decades off, too high in 8, which misses, and is no better than guessing one value for all (rev-vdW-DF2 was 4.0 decades off, too high in 8, and misses). About half of those references are our estimates from the dose that saturates a face, whereas the calculation is for its best site. The 12 chances that H₂ or CH₄ reacts at a collision with a metal were 1.6 decades off, too high in 12, which passes (rev-vdW-DF2 was 1.0 decades off, too high in 10, and passes). The 43 full layers' densities were 27% off, which misses. On metals the outcome was right for 42 of 43 molecules that react on heating, and 18 of 27 that leave whole, which misses. Another 5 of its slowest cases hadn't ended. No rate was checked for a precursor of Mo, Ru or Hf, on a native oxide, or for any precursor on a layer.", "In r²SCAN+rVV10, 39 bound states moved by 0.02 eV on average (1% of the binding), and by 0.2 eV at most. The tops of 34 fastest reactions moved by 0.11 eV (11% of the barrier): four were lower by 0.1 to 0.5 eV, and three were higher, the worst by 0.8 and 1.2 eV. Once a slower reaction's top fell by 0.5 eV, which made it the fastest. Both searches share their potentials and their rules for sites, so they can miss the same path.", "Outside the rates, energies are electronic ones, extrapolated to no smearing, with no zero-point, thermal or entropy terms and no spin–orbit coupling. They hold for this slab and coverage, and the slab's size wasn't varied for this case.", "The face is one ideal slab, without steps, defects or impurities other than any that its description names, and it carries one such molecule in each cell.", "These are calculated steps on ideal slabs, and no forecast of whether or where a film grows, even where the methods agree. A rule that we built on such steps called 22 of 50 published cases of selective deposition rightly (44%), where always saying “no selectivity” gets 25."], "doubts": ["Some of these results are doubtful; see the notes after them."], "binding": {"value": {"quantity": "adsorption energy, which is negative where it binds. With its sign turned it's the barrier to desorption, if none lies in the way of adsorption", "eV": {"r²SCAN+rVV10": -2.34, "optB88-vdW": -1.86, "rev-vdW-DF2": -1.78, "RPBE": 0.89}, "agreement": "The slab's 3 methods with dispersion agree on the sign, and span 0.56 eV, or 24% of r²SCAN+rVV10's value. RPBE, without dispersion, has the opposite sign to r²SCAN+rVV10."}, "relaxed_poses_above_the_lowest_in_r²SCAN+rVV10_eV": "0.00 (it reacted), 0.00 (it reacted), 0.43, 0.73, 0.84, 1.28, 1.38. These are the relaxations' own energies, before any search for a lower magnetic state.", "held_by": "2 bonds between its Hf and the face's Pt and 2 bonds between its C and the face's Pt", "shortest_distances_Å": {"its Hf to the face's Pt": 2.84, "its C to the face's Pt": 2.09}, "its_most_stretched_bond": "Hf–C, by 17%", "states": {"the surface alone": {"bonded_neighbours_Å": {"Pt50": "9 Pt at 2.78 to 2.79", "Pt62": "9 Pt at 2.78 to 2.79"}, "bader_charges_e": {"Pt50": -0.05, "Pt62": -0.05}, "work_function_eV": 5.82, "d_band_centres_from_the_fermi_level_eV": {"Pt50": -2.42, "Pt62": -2.42}, "dipole_e_Å": 0.0}, "the free molecule": {"bonded_neighbours_Å": {"Hf65": "12 C at 2.24 to 2.56", "C96": "H98 1.09, H97 1.10, H99 1.10, Hf65 2.24"}, "bader_charges_e": {"Hf65": 2.17, "C96": -0.46}, "homo_lumo_gap_eV": {"r²SCAN+rVV10": 4.4}}, "the bound molecule": {"bonded_neighbours_Å": {"Pt50": "C96 2.09, 8 Pt at 2.81 to 3.08, Hf65 2.86", "Pt62": "C92 2.09, 8 Pt at 2.81 to 3.08, Hf65 2.84", "Hf65": "H95 2.10, H97 2.12, 12 C at 2.46 to 2.73, Pt62 2.84, Pt50 2.86", "C96": "H99 1.09, H98 1.10, H97 1.11, Pt50 2.09, Hf65 2.63"}, "bader_charges_e": {"Pt50": -0.12, "Pt62": -0.12, "Hf65": 2.14, "C96": -0.19, "sum over the atoms from the gas": 0.81}, "work_function_eV": 3.53, "dipole_e_Å": 1.34}}, "vibrations": {"method": "r²SCAN+rVV10, harmonic, with imaginary wavenumbers written as negative", "moving_atoms": "C14H20Hf", "zero_point_energy_less_the_reactants_eV": 0.09, "wavenumbers_per_cm": [3225, 3222, 3210, 3207, 3202, 3173, 3150, 3111, 3099, 3090, 3084, 3069, 3059, 3041, 3014, 2992, 2985, 2958, 2826, 2795, 1523, 1517, 1508, 1505, 1496, 1481, 1477, 1458, 1441, 1433, 1412, 1409, 1401, 1393, 1382, 1374, 1367, 1359, 1315, 1299, 1273, 1262, 1258, 1247, 1089, 1087, 1071, 1064, 1057, 1043, 1041, 1030, 989, 985, 952, 949, 923, 920, 890, 870, 867, 863, 856, 848, 836, 831, 821, 805, 768, 764, 648, 645, 617, 615, 614, 608, 498, 489, 402, 396, 347, 338, 334, 330, 315, 288, 283, 260, 256, 235, 211, 197, 186, 161, 155, 140, 132, 111, 101, 82, 72, 50, 44, 36, 33]}, "positions_Å": "Pt50 4.20 18.48 13.23; Pt62 1.35 18.48 13.23; Hf65 2.76 18.48 15.70; C66 2.68 17.10 17.89; C67 1.58 16.60 17.16; C68 0.16 16.56 17.63; C69 2.10 15.99 15.99; C70 3.50 16.09 16.01; C71 3.87 16.79 17.19; H72 2.62 17.61 18.84; H73 0.07 15.88 18.48; H74 -0.51 16.19 16.85; H75 -0.21 17.54 17.96; H76 1.51 15.49 15.23; H77 4.17 15.68 15.27; H78 4.87 17.01 17.52; C79 3.35 20.00 17.62; C80 3.91 20.78 16.58; C81 5.33 21.21 16.44; C82 2.84 21.21 15.76; C83 1.63 20.74 16.30; C84 1.93 19.98 17.46; H85 3.91 19.56 18.43; H86 5.44 22.21 16.87; H87 5.62 21.29 15.39; H88 6.02 20.54 16.96; H89 2.93 21.90 14.93; H90 0.65 20.93 15.89; H91 1.22 19.53 18.13; C92 0.24 18.34 14.98; H93 -0.52 19.13 14.98; H94 -0.25 17.36 15.04; H95 0.68 18.47 15.99; C96 5.29 18.36 15.00; H97 4.85 18.70 15.96; H98 6.13 19.06 14.93; H99 5.68 17.36 15.17"}, "reactions": [{"sort": "scission of its Hf–MeCp bond", "equation": "Hf(MeCp)₂Me₂ → Hf(MeCp)Me₂* + MeCp*", "reacting_bonds": {"where_the_path's_search_began": "with the molecule's Hf brought to a Pt atom bonded to nine Pt, and its C to a Pt atom bonded to nine Pt", "bonds_to_break": ["Hf65–C79", "Hf65–C80", "Hf65–C82", "Hf65–C83", "Hf65–C84"], "pairs_that_the_search_drew_together": ["Hf65–Pt50", "C83–Pt51"]}, "outcome": "Three saddles were found on the path. The product has a lower form, which a learned potential found and DFT relaxed, and the way to it wasn't calculated. The reaction energy is that form's.", "doubts": ["Some of these results are doubtful; see the notes after them."], "values": [{"quantity": "barrier, from the bound molecule to the highest saddle", "eV": {"r²SCAN+rVV10": 0.07, "optB88-vdW": 0.12, "rev-vdW-DF2": 0.11, "RPBE": 0.47}, "agreement": "The slab's 3 methods with dispersion span 0.05 eV, about a value near zero."}, {"quantity": "energy of the highest saddle, from the reactants apart", "eV": {"r²SCAN+rVV10": -2.27, "optB88-vdW": -1.74, "rev-vdW-DF2": -1.67, "RPBE": 1.37}, "agreement": "The slab's 3 methods with dispersion agree on the sign, and span 0.60 eV, or 26% of r²SCAN+rVV10's value. RPBE, without dispersion, has the opposite sign to r²SCAN+rVV10."}, {"quantity": "reaction energy with all the products on the surface, from the reactants apart", "eV": {"r²SCAN+rVV10": -4.16, "optB88-vdW": -3.18, "rev-vdW-DF2": -3.32, "RPBE": -0.07}, "agreement": "The slab's 3 methods with dispersion agree on the sign, and span 0.98 eV, or 24% of r²SCAN+rVV10's value. RPBE, without dispersion, has the same sign as r²SCAN+rVV10."}], "states": [{"state": "the path's start", "is": "a minimum", "energy_eV": -2.29, "lengths_Å": {"Hf65–C79": 2.56, "Hf65–C80": 3.06, "Hf65–C82": 3.25, "Hf65–C83": 2.94, "Hf65–C84": 2.49, "Hf65–Pt50": 2.72, "C83–Pt51": 2.9}, "bonded_neighbours_Å": {"Pt50": "C96 2.09, Hf65 2.72, 9 Pt at 2.78 to 3.06", "Pt51": "C82 2.22, Pt50 2.80, Pt34 2.82, Pt56 2.82, Pt62 2.82, Pt52 2.84, Pt55 2.84, Pt63 2.86, Hf65 3.30", "Hf65": "H95 2.11, H97 2.16, 9 C at 2.49 to 2.66, Pt62 2.71, Pt50 2.72, Pt51 3.30", "C79": "H85 1.08, C80 1.39, C84 1.45, Hf65 2.56", "C80": "C79 1.39, C82 1.45, C81 1.48", "C82": "H89 1.10, C83 1.44, C80 1.45, Pt51 2.22", "C83": "H90 1.08, C84 1.39, C82 1.44", "C84": "H91 1.08, C83 1.39, C79 1.45, Hf65 2.49"}, "bader_charges_e": {"Pt50": -0.14, "Pt51": -0.02, "Hf65": 2.13, "C79": -0.21, "C80": -0.04, "C82": -0.11, "C83": -0.07, "C84": -0.23, "sum over the atoms from the gas": 0.93}, "work_function_eV": 3.43, "dipole_e_Å": 1.4, "other_bonds_since_the_reactants": "Pt50–C96, Pt51–Hf65, Pt51–C82, Pt62–Hf65, Pt62–C92, Hf65–H95 and Hf65–H97 formed"}, {"state": "saddle 1", "is": "a saddle", "energy_eV": -2.27, "lengths_Å": {"Hf65–C79": 2.69, "Hf65–C80": 3.31, "Hf65–C82": 3.52, "Hf65–C83": 3.1, "Hf65–C84": 2.51, "Hf65–Pt50": 2.7, "C83–Pt51": 2.84}, "imaginary_wavenumber_per_cm": 17, "bonded_neighbours_Å": {"Pt50": "C96 2.10, Hf65 2.70, 9 Pt at 2.77 to 3.05", "Pt51": "C82 2.21, 9 Pt at 2.80 to 3.07", "Hf65": "H95 2.10, H97 2.15, 9 C at 2.50 to 2.69, Pt62 2.69, Pt50 2.70, Pt61 3.17", "C79": "H85 1.08, C80 1.39, C84 1.45, Hf65 2.69", "C80": "C79 1.39, C82 1.46, C81 1.48", "C82": "H89 1.09, C83 1.44, C80 1.46, Pt51 2.21", "C83": "H90 1.08, C84 1.39, C82 1.44", "C84": "H91 1.08, C83 1.39, C79 1.45, Hf65 2.51"}, "bader_charges_e": {"Pt50": -0.14, "Pt51": 0.03, "Hf65": 2.13, "C79": -0.18, "C80": -0.02, "C82": -0.1, "C83": -0.05, "C84": -0.24, "sum over the atoms from the gas": 0.94}, "work_function_eV": 3.51, "dipole_e_Å": 1.36, "other_bonds_since_the_reactants": "Pt50–C96, Pt61–Hf65, Pt62–Hf65, Pt62–C92, Hf65–H95 and Hf65–H97 formed"}, {"state": "intermediate 1", "is": "a minimum", "energy_eV": -2.63, "lengths_Å": {"Hf65–C79": 3.33, "Hf65–C80": 4.33, "Hf65–C82": 4.48, "Hf65–C83": 3.57, "Hf65–C84": 2.62, "Hf65–Pt50": 2.71, "C83–Pt51": 2.18}, "bonded_neighbours_Å": {"Pt50": "C96 2.10, Hf65 2.71, 9 Pt at 2.76 to 2.99", "Pt51": "C83 2.18, 9 Pt at 2.80 to 3.01", "Hf65": "H97 2.08, H95 2.12, 8 C at 2.50 to 2.62, Pt62 2.69, Pt61 2.69, Pt50 2.71", "C79": "H85 1.09, C84 1.41, C80 1.41", "C80": "C82 1.39, C79 1.41, C81 1.49", "C82": "H89 1.09, C80 1.39, C83 1.45", "C83": "H90 1.09, C82 1.45, C84 1.49, Pt51 2.18", "C84": "H91 1.09, C79 1.41, C83 1.49, Hf65 2.62"}, "bader_charges_e": {"Pt50": -0.1, "Pt51": 0.07, "Hf65": 2.12, "C79": -0.05, "C80": -0.01, "C82": -0.05, "C83": -0.07, "C84": -0.24, "sum over the atoms from the gas": 0.98}, "work_function_eV": 3.69, "dipole_e_Å": 1.25, "other_bonds_since_the_reactants": "Pt50–C96, Pt61–Hf65, Pt62–Hf65, Pt62–C92, Hf65–H95 and Hf65–H97 formed"}, {"state": "saddle 2", "is": "a saddle", "energy_eV": -2.53, "lengths_Å": {"Hf65–C79": 3.37, "Hf65–C80": 4.37, "Hf65–C82": 4.49, "Hf65–C83": 3.47, "Hf65–C84": 2.53, "Hf65–Pt50": 2.66, "C83–Pt51": 2.15}, "imaginary_wavenumber_per_cm": 45, "bonded_neighbours_Å": {"Pt50": "C96 2.10, Hf65 2.66, 9 Pt at 2.74 to 3.04", "Pt51": "C83 2.15, 9 Pt at 2.76 to 2.96", "Hf65": "H97 2.08, H95 2.10, 8 C at 2.50 to 2.57, Pt50 2.66, Pt62 2.68, Pt61 2.84", "C79": "H85 1.09, C80 1.38, C84 1.44", "C80": "C79 1.38, C82 1.43, C81 1.49", "C82": "H89 1.10, C80 1.43, C83 1.46, Pt56 2.47", "C83": "H90 1.09, C82 1.46, C84 1.49, Pt51 2.15", "C84": "H91 1.09, C79 1.44, C83 1.49, Hf65 2.53"}, "bader_charges_e": {"Pt50": -0.13, "Pt51": 0.05, "Hf65": 2.12, "C79": -0.05, "C80": -0.01, "C82": -0.1, "C83": -0.06, "C84": -0.28, "sum over the atoms from the gas": 0.92}, "work_function_eV": 3.7, "dipole_e_Å": 1.25, "other_bonds_since_the_reactants": "Pt50–C96, Pt56–C82, Pt61–Hf65, Pt62–Hf65, Pt62–C92, Hf65–H95 and Hf65–H97 formed"}, {"state": "intermediate 2", "is": "a minimum", "energy_eV": -2.6, "lengths_Å": {"Hf65–C79": 3.36, "Hf65–C80": 4.35, "Hf65–C82": 4.47, "Hf65–C83": 3.35, "Hf65–C84": 2.43, "Hf65–Pt50": 2.65, "C83–Pt51": 2.12}, "other_bonds_since_the_reactants": "Pt50–C96, Pt56–C82, Pt61–Hf65, Pt62–Hf65, Pt62–C92, Hf65–H95 and Hf65–H97 formed"}, {"state": "saddle 3", "is": "a saddle", "energy_eV": -2.55, "lengths_Å": {"Hf65–C79": 3.56, "Hf65–C80": 4.58, "Hf65–C82": 4.76, "Hf65–C83": 3.69, "Hf65–C84": 2.78, "Hf65–Pt50": 2.66, "C83–Pt51": 2.14}, "imaginary_wavenumber_per_cm": 60, "bonded_neighbours_Å": {"Pt50": "C96 2.11, Hf65 2.66, 9 Pt at 2.74 to 3.05", "Pt51": "C83 2.14, 9 Pt at 2.74 to 2.96", "Hf65": "H97 2.08, H95 2.10, 8 C at 2.49 to 2.78, Pt50 2.66, Pt62 2.68, Pt61 2.76", "C79": "H85 1.09, C80 1.38, C84 1.42", "C80": "C79 1.38, C82 1.46, C81 1.49", "C82": "H89 1.10, C80 1.46, C83 1.50, Pt56 2.17", "C83": "H90 1.09, C84 1.47, C82 1.50, Pt51 2.14", "C84": "H91 1.09, C79 1.42, C83 1.47, Hf65 2.78"}, "bader_charges_e": {"Pt50": -0.12, "Pt51": 0.05, "Hf65": 2.09, "C79": -0.04, "C80": -0.02, "C82": -0.07, "C83": -0.05, "C84": -0.23, "sum over the atoms from the gas": 0.92}, "work_function_eV": 3.71, "dipole_e_Å": 1.24, "other_bonds_since_the_reactants": "Pt50–C96, Pt56–C82, Pt61–Hf65, Pt62–Hf65, Pt62–C92, Hf65–H95 and Hf65–H97 formed"}, {"state": "the path's end", "is": "a minimum", "energy_eV": -2.72, "lengths_Å": {"Hf65–C79": 4.2, "Hf65–C80": 5.16, "Hf65–C82": 5.52, "Hf65–C83": 4.6, "Hf65–C84": 3.76, "Hf65–Pt50": 2.69, "C83–Pt51": 2.23}, "bonded_neighbours_Å": {"Pt50": "C96 2.09, Hf65 2.69, 9 Pt at 2.74 to 2.96", "Pt51": "C83 2.23, 9 Pt at 2.77 to 3.00", "Hf65": "H95 2.13, H97 2.14, C96 2.45, C69 2.48, C67 2.51, C70 2.51, C66 2.54, C92 2.55, C71 2.57, Pt61 2.53, Pt50 2.69, Pt62 2.72", "C79": "H85 1.08, C80 1.39, C84 1.40", "C80": "C79 1.39, C82 1.47, C81 1.48", "C82": "H89 1.10, C80 1.47, C83 1.50, Pt56 2.10", "C83": "H90 1.09, C84 1.42, C82 1.50, Pt51 2.23", "C84": "H91 1.08, C79 1.40, C83 1.42"}, "bader_charges_e": {"Pt50": -0.1, "Pt51": 0.03, "Hf65": 2.09, "C79": -0.04, "C80": -0.02, "C82": -0.07, "C83": -0.07, "C84": -0.06, "sum over the atoms from the gas": 1.05}, "moments_muB": {"cell": 1.05, "Pt50": 0.01, "Pt51": 0.07, "Hf65": 0.0, "C79": -0.01, "C80": 0.08, "C82": 0.0, "C83": -0.01, "C84": 0.08}, "work_function_eV": 3.61, "dipole_e_Å": 1.3, "other_bonds_since_the_reactants": "Pt50–C96, Pt56–C82, Pt61–Hf65, Pt62–Hf65, Pt62–C92, Hf65–H95 and Hf65–H97 formed"}, {"state": "the settled product", "bonded_neighbours_Å": {"Pt50": "C96 2.11, 9 Pt at 2.72 to 3.04, Hf65 2.72", "Pt51": "C79 2.14, 9 Pt at 2.70 to 2.94", "Hf65": "H94 2.23, H99 2.25, C96 2.39, C92 2.49, C71 2.50, C70 2.51, C69 2.54, C66 2.55, C67 2.59, Pt61 2.47, Pt50 2.72, Pt62 2.79", "C79": "H85 1.09, C80 1.49, C84 1.51, Pt51 2.14", "C80": "C82 1.42, C79 1.49, C81 1.49, Pt56 2.20", "C82": "H89 1.08, C80 1.42, C83 1.46, Pt56 2.23", "C83": "H90 1.09, C82 1.46, C84 1.51, Pt53 2.14", "C84": "H91 1.09, C83 1.51, C79 1.51, Pt52 2.05"}, "bader_charges_e": {"Pt50": -0.09, "Pt51": 0.04, "Hf65": 2.1, "C79": -0.05, "C80": -0.04, "C82": -0.07, "C83": -0.04, "C84": -0.05}, "work_function_eV": 3.29, "dipole_e_Å": 1.49}], "vibrations_at_its_top": {"method": "r²SCAN+rVV10, harmonic, with imaginary wavenumbers written as negative", "moving_atoms": "C14H20Hf", "zero_point_energy_less_the_reactants_eV": 0.02, "wavenumbers_per_cm": [3221, 3204, 3200, 3185, 3183, 3176, 3142, 3098, 3095, 3091, 3089, 3070, 3024, 3022, 3021, 3010, 3009, 2858, 2830, 2820, 1525, 1518, 1509, 1499, 1494, 1476, 1447, 1436, 1431, 1416, 1414, 1400, 1386, 1377, 1372, 1365, 1353, 1330, 1325, 1293, 1260, 1256, 1236, 1210, 1092, 1089, 1066, 1052, 1043, 1038, 1018, 1007, 988, 978, 947, 933, 923, 888, 875, 873, 866, 846, 841, 827, 825, 817, 774, 768, 762, 737, 648, 639, 627, 617, 613, 586, 495, 482, 382, 364, 345, 335, 328, 325, 293, 272, 268, 259, 244, 238, 227, 197, 180, 162, 158, 141, 120, 109, 102, 96, 65, 47, 43, 24, -22]}, "positions_Å": {"saddle 1": "Pt50 -1.29 8.83 13.18; Pt51 -2.75 11.24 13.19; Pt62 -4.27 8.82 13.16; Hf65 -2.79 8.42 15.38; C66 -2.99 7.40 17.74; C67 -3.93 6.65 16.98; C68 -5.38 6.47 17.27; C69 -3.20 5.97 15.97; C70 -1.82 6.25 16.14; C71 -1.70 7.12 17.24; H72 -3.23 8.03 18.59; H73 -5.50 5.73 18.06; H74 -5.92 6.11 16.39; H75 -5.86 7.39 17.61; H76 -3.63 5.30 15.23; H77 -1.03 5.85 15.53; H78 -0.77 7.52 17.64; C79 -2.14 10.48 16.97; C80 -1.63 11.43 16.10; C81 -0.24 11.94 16.07; C82 -2.73 11.93 15.29; C83 -3.92 11.28 15.78; C84 -3.57 10.37 16.77; H85 -1.58 10.02 17.78; H86 -0.23 13.03 16.16; H87 0.25 11.74 15.11; H88 0.36 11.52 16.87; H89 -2.76 13.00 15.03; H90 -4.92 11.52 15.44; H91 -4.27 9.90 17.45; C92 -5.34 8.63 14.95; H93 -5.92 9.54 15.10; H94 -6.01 7.76 14.92; H95 -4.82 8.50 15.92; C96 -0.23 8.70 14.99; H97 -0.78 8.92 15.93; H98 0.51 9.50 14.99; H99 0.27 7.74 15.13", "the settled product": "Pt50 -1.32 8.97 13.06; Pt51 -2.78 11.42 13.07; Pt52 -4.27 13.64 12.77; Pt53 -2.83 15.98 12.93; Pt56 -1.19 13.68 12.94; Pt62 -4.15 8.92 13.11; Hf65 -2.61 7.55 14.98; C66 -1.83 6.95 17.33; C67 -3.23 7.10 17.45; C68 -3.94 8.07 18.34; C69 -3.82 6.08 16.66; C70 -2.80 5.30 16.08; C71 -1.56 5.85 16.48; H72 -1.09 7.58 17.82; H73 -3.36 8.98 18.50; H74 -4.12 7.62 19.32; H75 -4.91 8.35 17.93; H76 -4.89 5.92 16.55; H77 -2.93 4.46 15.40; H78 -0.59 5.50 16.17; C79 -2.82 12.52 14.90; C80 -1.47 13.13 15.05; C81 -0.33 12.46 15.76; C82 -1.58 14.54 14.96; C83 -2.97 14.98 14.82; C84 -3.77 13.70 14.76; H85 -3.10 11.76 15.64; H86 0.55 13.10 15.76; H87 -0.05 11.52 15.29; H88 -0.63 12.27 16.80; H89 -0.79 15.22 15.25; H90 -3.33 15.78 15.48; H91 -4.69 13.65 15.34; C92 -4.52 9.14 15.16; H93 -5.20 8.39 15.59; H94 -3.67 9.30 15.87; H95 -5.03 10.10 15.21; C96 -0.75 9.04 15.08; H97 -1.39 9.64 15.75; H98 0.23 9.52 15.08; H99 -0.50 8.08 15.58"}, "notes_on_the_results": {"doubts": ["At the path's start Hf65–C80, Hf65–C82 and Hf65–C83 parted already. No saddle was located for that, and one may lie higher.", "In saddle 1 the molecule comes within 2.7 Å of its periodic image, so the values are those of a crowded layer.", "At saddle 2 none of the step's own bonds is clearly forming or breaking: each is either well beyond a bond's length or little changed by the unstable mode, in which H89 moves most. So it's either a very loose saddle or that of another motion on the way, such as a group's turning. Values that rest on it are this path's, and a better path may lie lower.", "The program warned of the electronic state or energy of the surface before the step (unconfirmed nonmagnetic state).", "The program warned of the electronic state or energy of the path's start (unconfirmed nonmagnetic state).", "The program warned of the electronic state or energy of saddle 1 (unconfirmed nonmagnetic state).", "The program warned of the electronic state or energy of intermediate 1 (unconfirmed nonmagnetic state).", "The program warned of the electronic state or energy of saddle 2 (unconfirmed nonmagnetic state).", "The program warned of the electronic state or energy of intermediate 2 (unconfirmed nonmagnetic state).", "The program warned of the electronic state or energy of saddle 3 (unconfirmed nonmagnetic state).", "The program warned of the electronic state or energy of the settled product (unconfirmed state)."]}}, {"sort": "scission of its Hf–Me bond", "equation": "Hf(MeCp)₂Me₂ → Hf(MeCp)₂Me* + Me*", "reacting_bonds": {"where_the_path's_search_began": "with only the ligand brought to a Pt atom bonded to nine Pt", "bonds_to_break": ["Hf65–C92"], "pairs_that_the_search_drew_together": ["C92–Pt58"]}, "outcome": "One saddle was found on the path.", "doubts": ["Some of these results are doubtful; see the notes after them."], "values": [{"quantity": "barrier, from the bound molecule to the highest saddle", "eV": {"r²SCAN+rVV10": 0.31, "optB88-vdW": 0.38, "rev-vdW-DF2": 0.33, "RPBE": 0.61}, "agreement": "The slab's 3 methods with dispersion span 0.07 eV, or 23% of r²SCAN+rVV10's value."}, {"quantity": "energy of the highest saddle, from the reactants apart", "eV": {"r²SCAN+rVV10": -2.04, "optB88-vdW": -1.47, "rev-vdW-DF2": -1.44, "RPBE": 1.5}, "agreement": "The slab's 3 methods with dispersion agree on the sign, and span 0.60 eV, or 29% of r²SCAN+rVV10's value. RPBE, without dispersion, has the opposite sign to r²SCAN+rVV10."}, {"quantity": "reaction energy with all the products on the surface, from the reactants apart", "eV": {"r²SCAN+rVV10": -3.32, "optB88-vdW": -2.76, "rev-vdW-DF2": -2.68, "RPBE": 0.22}, "agreement": "The slab's 3 methods with dispersion agree on the sign, and span 0.64 eV, or 19% of r²SCAN+rVV10's value. RPBE, without dispersion, has the opposite sign to r²SCAN+rVV10."}], "states": [{"state": "the saddle", "is": "a saddle", "energy_eV": -2.04, "lengths_Å": {"Hf65–C92": 3.24, "C92–Pt58": 2.2}, "imaginary_wavenumber_per_cm": 362, "bonded_neighbours_Å": {"Pt58": "C92 2.20, 9 Pt at 2.71 to 2.88", "Hf65": "H97 2.10, 8 C at 2.47 to 2.65, Pt62 2.64, Pt50 2.71, Pt51 3.26", "C92": "H94 1.08, H95 1.09, H93 1.13, Pt58 2.20, Pt62 2.33"}, "bader_charges_e": {"Pt58": 0.03, "Hf65": 2.11, "C92": -0.23, "sum over the atoms from the gas": 0.94}, "work_function_eV": 3.4, "dipole_e_Å": 1.42, "other_bonds_since_the_reactants": "Pt50–Hf65, Pt50–C96, Pt51–Hf65, Pt51–C82, Pt62–Hf65, Pt62–C92 and Hf65–H97 formed, and Hf65–C82 parted"}, {"state": "the path's end", "is": "a minimum", "energy_eV": -3.32, "lengths_Å": {"Hf65–C92": 4.15, "C92–Pt58": 2.05}, "bonded_neighbours_Å": {"Pt58": "C92 2.05, 9 Pt at 2.72 to 2.93", "Hf65": "H97 2.12, 8 C at 2.48 to 2.65, Pt62 2.57, Pt50 2.76, Pt51 3.32, Pt61 3.40", "C92": "H95 1.09, H93 1.09, H94 1.09, Pt58 2.05"}, "bader_charges_e": {"Pt58": 0.09, "Hf65": 2.09, "C92": -0.08, "sum over the atoms from the gas": 0.99}, "work_function_eV": 3.46, "dipole_e_Å": 1.38, "other_bonds_since_the_reactants": "Pt50–Hf65, Pt50–C96, Pt51–Hf65, Pt51–C82, Pt61–Hf65, Pt62–Hf65 and Hf65–H97 formed, and Hf65–C82 parted"}], "notes_on_the_results": {"doubts": ["The program warned of the electronic state or energy of the surface before the step (unconfirmed nonmagnetic state).", "The program warned of the electronic state or energy of the path's start (unconfirmed nonmagnetic state).", "The program warned of the electronic state or energy of the saddle (unconfirmed nonmagnetic state).", "The program warned of the electronic state or energy of the path's end (unconfirmed nonmagnetic state)."]}}, {"sort": "scission of one of its C–H bonds", "equation": "Hf(MeCp)₂Me₂ → C₁₄H₁₉Hf* + H*, by C–H scission", "reacting_bonds": {"where_the_path's_search_began": "at a C bonded to two C, one H and one Hf, over one Pt atom", "bonds_to_break": ["C82–H89"], "pairs_that_the_search_drew_together": ["H89–Pt51", "C82–Pt51"]}, "outcome": "One saddle was found on the path.", "doubts": ["Some of these results are doubtful; see the notes after them."], "values": [{"quantity": "barrier, from the bound molecule to the highest saddle", "eV": {"r²SCAN+rVV10": 0.35, "optB88-vdW": 0.56, "rev-vdW-DF2": 0.42, "RPBE": 0.68}, "agreement": "The slab's 3 methods with dispersion span 0.21 eV, or 60% of r²SCAN+rVV10's value."}, {"quantity": "energy of the highest saddle, from the reactants apart", "eV": {"r²SCAN+rVV10": -1.99, "optB88-vdW": -1.29, "rev-vdW-DF2": -1.36, "RPBE": 1.58}, "agreement": "The slab's 3 methods with dispersion agree on the sign, and span 0.70 eV, or 35% of r²SCAN+rVV10's value. RPBE, without dispersion, has the opposite sign to r²SCAN+rVV10."}, {"quantity": "reaction energy with all the products on the surface, from the reactants apart", "eV": {"r²SCAN+rVV10": -2.7, "optB88-vdW": -1.96, "rev-vdW-DF2": -2.01, "RPBE": 0.91}, "agreement": "The slab's 3 methods with dispersion agree on the sign, and span 0.74 eV, or 27% of r²SCAN+rVV10's value. RPBE, without dispersion, has the opposite sign to r²SCAN+rVV10."}], "states": [{"state": "the saddle", "is": "a saddle", "energy_eV": -1.99, "lengths_Å": {"C82–H89": 1.46, "H89–Pt51": 1.76, "C82–Pt51": 2.09}, "imaginary_wavenumber_per_cm": 960, "bonded_neighbours_Å": {"Pt51": "H89 1.76, C82 2.09, 9 Pt at 2.73 to 2.98, Hf65 3.43", "C82": "C83 1.42, C80 1.44, Pt51 2.09, Hf65 2.56", "H89": "Pt51 1.76"}, "bader_charges_e": {"Pt51": 0.07, "C82": -0.27, "H89": 0.12, "sum over the atoms from the gas": 0.77}, "work_function_eV": 3.44, "dipole_e_Å": 1.4, "other_bonds_since_the_reactants": "Pt50–Hf65, Pt50–C96, Pt51–Hf65, Pt62–Hf65, Pt62–C92, Hf65–H95 and Hf65–H97 formed"}, {"state": "the path's end", "is": "a minimum", "energy_eV": -2.7, "lengths_Å": {"C82–H89": 3.46, "H89–Pt51": 3.26, "C82–Pt51": 1.99}, "bonded_neighbours_Å": {"Pt51": "C82 1.99, 9 Pt at 2.75 to 2.97", "C82": "C83 1.42, C80 1.44, Pt51 1.99, Hf65 2.50", "H89": "Pt53 1.81, Pt56 1.87, Pt52 1.88"}, "bader_charges_e": {"Pt51": 0.1, "C82": -0.21, "H89": -0.04, "sum over the atoms from the gas": 0.57}, "work_function_eV": 3.59, "dipole_e_Å": 1.3, "other_bonds_since_the_reactants": "Pt50–Hf65, Pt50–C96, Pt52–H89, Pt53–H89, Pt56–H89, Pt62–Hf65, Pt62–C92, Hf65–H95 and 1 more formed"}], "notes_on_the_results": {"doubts": ["Another proposed path, which might be lower, came to nothing in DFT. It reacted in another way first.", "The program warned of the electronic state or energy of the surface before the step (unconfirmed nonmagnetic state).", "The program warned of the electronic state or energy of the path's start (unconfirmed nonmagnetic state).", "The program warned of the electronic state or energy of the saddle (unconfirmed nonmagnetic state).", "The program warned of the electronic state or energy of the path's end (unconfirmed nonmagnetic state)."]}}], "rates": {"about": "Rates are by transition-state theory, from each named method's energies on r²SCAN+rVV10's structures, with a value for each temperature. The spread is the range of the methods' logarithms. rev-vdW-DF2 and optB88-vdW are close kin, so their agreement shows little. Gases are ideal, with their translation, rigid rotation, symmetry number and spin. Calculated vibrations are r²SCAN+rVV10's harmonic ones, of the whole molecule and of the surface's light atoms that it engages. A small imaginary one counts as real, and any under 50 cm⁻¹ is raised to that. Estimated vibrations come from a rule of ours, which turns a gas's rigid motions into soft vibrations and is fitted to calculated ones, so their prefactors are only typical ones. On 919 calculated states, most of them outside that fit, it misses the free energy's thermal part by 12% on average (about 13-fold in a rate at 280 °C), and by far more with bulky ligands, so it's shifted to match a like calculated state where there is one. Every site is taken to cover 0.2 nm², to match the calculated one, to ignore its neighbours and to trap each molecule that strikes it while it's empty. Desorption follows from that by detailed balance. “At once” marks a constant over kT/h, about 10¹³ s⁻¹, where this theory fails and no spread is given. A reaction's rate is how fast an unreacted site is converted for good, if that were its only reaction. A product can fall back until its by-product leaves, or until a further step uses it up, which is assumed to take a second. Only the time that a site spends unreacted is counted, so a rate can exceed that step's. An H atom that splits off an arriving molecule on a metal is assumed not to return. The rate includes the wait for a molecule, so it can't exceed the collisions, and methods that all reach that limit may still differ on the barrier. Tunnelling, other conformers and a weakly bound molecule's free gliding are left out, so the spread isn't the whole error. These are single steps on an ideal face, and not rates of growth.", "celsius": [150, 250, 350, 450], "gas_pressure_Pa": 10, "log10_collisions_with_a_site_per_second": [4.1, 4.1, 4.0, 4.0], "the_whole_molecule": {"vibrations": "calculated", "entropy_of_adsorption_J_per_mol_K_at_250_C_and_1_bar": -229, "desorption": {"log10_prefactor_per_second_at_250_C": 19.8, "arrhenius_activation_energy_eV_at_250_C": {"r²SCAN+rVV10": 2.23, "rev-vdW-DF2": 1.66, "optB88-vdW": 1.75}, "log10_rate_constant_per_second": {"r²SCAN+rVV10": [-6.8, -1.7, 1.8, 4.2], "rev-vdW-DF2": [0.0, 3.8, 6.3, 8.2], "optB88-vdW": [-1.0, 3.0, 5.7, 7.6], "spread": [6.8, 5.5, 4.5, 4.0]}}, "log10_share_of_sites_taken_if_it_did_not_react": {"r²SCAN+rVV10": [0.0, 0.0, 0.0, -0.4], "rev-vdW-DF2": [0.0, -0.2, -2.3, -4.2], "optB88-vdW": [0.0, 0.0, -1.6, -3.6], "spread": [0.0, 0.2, 2.3, 3.8]}}, "reactions": [{"equation": "Hf(MeCp)₂Me₂ → Hf(MeCp)Me₂* + MeCp*", "vibrations": "calculated", "over_its_transition_state_from_the_bound_molecule": {"log10_prefactor_per_second_at_250_C": 12.5, "arrhenius_activation_energy_eV_at_250_C": {"r²SCAN+rVV10": 0.03, "rev-vdW-DF2": 0.07, "optB88-vdW": 0.08}, "log10_rate_constant_per_second": {"r²SCAN+rVV10": [12.1, 12.2, 12.3, 12.3], "rev-vdW-DF2": [11.7, 11.8, 11.9, 12.0], "optB88-vdW": [11.6, 11.7, 11.9, 11.9], "spread": [0.5, 0.5, 0.4, 0.4]}}, "log10_reverse_rate_constant_per_second": {"r²SCAN+rVV10": [-10.2, -5.8, -2.7, -0.6], "rev-vdW-DF2": [-7.4, -3.5, -0.9, 1.0], "optB88-vdW": [-4.9, -1.5, 0.8, 2.5], "spread": [5.3, 4.3, 3.5, 3.1]}, "log10_chance_that_a_colliding_molecule_reacts_before_it_leaves": {"r²SCAN+rVV10": [0.0, 0.0, 0.0, 0.0], "rev-vdW-DF2": [0.0, 0.0, 0.0, 0.0], "optB88-vdW": [0.0, 0.0, 0.0, 0.0], "spread": [0.0, 0.0, 0.0, 0.0]}, "log10_rate_per_site_per_second_if_it_were_the_only_reaction": {"r²SCAN+rVV10": [4.1, 4.1, 4.0, 4.0], "rev-vdW-DF2": [4.1, 4.1, 4.0, 4.0], "optB88-vdW": [4.1, 4.1, 4.0, 4.0], "spread": [0.0, 0.0, 0.0, 0.0]}}, {"equation": "Hf(MeCp)₂Me₂ → Hf(MeCp)₂Me* + Me*", "vibrations": "calculated and estimated", "over_its_transition_state_from_the_bound_molecule": {"log10_prefactor_per_second_at_250_C": 13.4, "log10_rate_constant_per_second": {"r²SCAN+rVV10": [10.6, 11.1, 11.5, 11.8], "rev-vdW-DF2": [10.3, 10.9, 11.3, 11.6], "optB88-vdW": [9.7, 10.4, 10.9, 11.2], "spread": [0.9, 0.7, 0.6, 0.6]}}, "log10_rate_per_site_per_second_if_it_were_the_only_reaction": {"r²SCAN+rVV10": [4.1, 4.1, 4.0, 4.0], "rev-vdW-DF2": [4.1, 4.1, 4.0, 2.4], "optB88-vdW": [4.1, 4.1, 4.0, 2.9], "spread": [0.0, 0.0, 0.0, 1.6]}}, {"equation": "Hf(MeCp)₂Me₂ → C₁₄H₁₉Hf* + H*, by C–H scission", "note": "By r²SCAN+rVV10 at 350 °C its H could return within a second, so its rate holds only if that H is carried off.", "vibrations": "calculated and estimated", "over_its_transition_state_from_the_bound_molecule": {"log10_prefactor_per_second_at_250_C": 12.5, "log10_rate_constant_per_second": {"r²SCAN+rVV10": [10.3, 10.7, 11.0, 11.2], "rev-vdW-DF2": [9.5, 10.1, 10.5, 10.8], "optB88-vdW": [7.8, 8.7, 9.3, 9.8], "spread": [2.5, 2.0, 1.7, 1.4]}}, "log10_rate_per_site_per_second_if_it_were_the_only_reaction": {"r²SCAN+rVV10": [4.1, 4.1, 4.0, 4.0], "rev-vdW-DF2": [4.1, 4.1, 4.0, 4.0], "optB88-vdW": [4.1, 4.1, 4.0, 4.0], "spread": [0.0, 0.0, 0.0, 0.0]}}]}, "notes_on_the_results": {"doubts": ["The lowest pose, at -2.60 eV in r²SCAN+rVV10, has one of the molecule's own bonds open. It isn't taken as the bound molecule, as a reaction's path opens such a bond on its way. That can be easy, and a molecule that settles in that pose is held more firmly, and may face higher barriers, than is given.", "The program warned of the electronic state or energy of the surface alone (unconfirmed nonmagnetic state).", "The program warned of the electronic state or energy of the bound molecule (unconfirmed nonmagnetic state)."]}, "run_times": ["placing of the adsorbate's starts, by geometry alone: 6 s on 4 vCPUs (Intel Xeon).", "relaxations with a learned potential, and not DFT, 2 runs (99 atoms): 2 to 39 s each on one shared H100.", "anneals by molecular dynamics, and relaxations with a learned potential, and not DFT, 4 runs (99 atoms): 43 to 127 s each on one shared H100.", "search for poses with the learned potential PET-MAD-S 1.6.0 and D3 (99 atoms): 831 s on 16 vCPUs (Intel Xeon).", "r²SCAN+rVV10 relaxation, with the learned potential PET-MAD choosing the steps, 10 runs (64 to 99 atoms): 144 to 1,066 s each on 16 vCPUs (AMD EPYC, Intel Xeon).", "r²SCAN+rVV10 single point, with a search for lower electronic states, 17 runs (64 to 99 atoms): 2,358 to 10,213 s each on 16 vCPUs (AMD EPYC, Intel Xeon).", "r²SCAN+rVV10 relaxation of a molecule in the DFT code, with the learned potential PET-MAD choosing the steps (35 atoms): 93 s on 16 vCPUs (Intel Xeon).", "r²SCAN+rVV10 single point of a molecule in the DFT code, with a search for lower electronic states (35 atoms): 51 s on 16 vCPUs (AMD EPYC).", "search for the step's paths with the learned potential PET-MAD and D3(BJ), 3 runs (99 atoms): 2,280 to 2,851 s each on 32 vCPUs (AMD EPYC, Intel Xeon).", "r²SCAN+rVV10 search for saddles and their ends in the DFT code, with the learned potential PET-MAD choosing the steps, 3 runs (99 atoms): 1,503 to 2,503 s each on 32 vCPUs (AMD EPYC).", "r²SCAN+rVV10 search for saddles and their ends in the DFT code, with the learned potential PET-MAD choosing the steps, 2 runs (99 atoms): 10,709 to 19,680 s each on 16 vCPUs (AMD EPYC, Intel Xeon).", "r²SCAN+rVV10 relaxation, with the learned potential PET-MAD choosing the steps (99 atoms): 1,472 s on 32 vCPUs (AMD EPYC).", "r²SCAN+rVV10 single point, with a search for lower electronic states, 2 runs (99 atoms): 1,271 to 1,785 s each on 32 vCPUs (AMD EPYC, Intel Xeon).", "rev-vdW-DF2 single point, with a search for lower electronic states, 2 runs (64 to 99 atoms): 351 to 1,508 s each on 16 vCPUs (AMD EPYC, Intel Xeon).", "optB88-vdW single point, with a search for lower electronic states, 2 runs (64 to 99 atoms): 359 to 548 s each on 16 vCPUs (AMD EPYC).", "RPBE single point, with a search for lower electronic states, 2 runs (64 to 99 atoms): 391 to 975 s each on 16 vCPUs (AMD EPYC, Intel Xeon).", "rev-vdW-DF2 single point of a molecule in the DFT code, with a search for lower electronic states (35 atoms): 24 s on 16 vCPUs (AMD EPYC).", "optB88-vdW single point of a molecule in the DFT code, with a search for lower electronic states (35 atoms): 81 s on 16 vCPUs (Intel Xeon).", "RPBE single point of a molecule in the DFT code, with a search for lower electronic states (35 atoms): 16 s on 16 vCPUs (AMD EPYC).", "rev-vdW-DF2 single points on 6 structures in the DFT code, with a search for lower electronic states (99 atoms): 6,454 s on 32 vCPUs (Intel Xeon).", "optB88-vdW single points on 6 structures in the DFT code, with a search for lower electronic states (99 atoms): 2,257 s on 32 vCPUs (AMD EPYC).", "RPBE single points on 6 structures in the DFT code, with a search for lower electronic states (99 atoms): 3,464 s on 32 vCPUs (Intel Xeon).", "rev-vdW-DF2 single points on 3 structures in the DFT code, with a search for lower electronic states, 2 runs (99 atoms): 4,122 to 4,128 s each on 16 vCPUs (Intel Xeon).", "optB88-vdW single points on 3 structures in the DFT code, with a search for lower electronic states, 2 runs (99 atoms): 1,602 to 5,112 s each on 16 vCPUs (AMD EPYC, Intel Xeon).", "RPBE single points on 3 structures in the DFT code, with a search for lower electronic states, 2 runs (99 atoms): 4,031 to 5,031 s each on 16 vCPUs (Intel Xeon).", "a run of the DFT code that needed more memory (99 atoms): 1,514 s on 16 vCPUs (Intel Xeon).", "r²SCAN+rVV10 force constants by finite differences in the DFT code, 40 runs (35 to 99 atoms): 460 to 9,114 s each on 16 vCPUs (AMD EPYC, Intel Xeon)."]}